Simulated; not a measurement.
{"formula": "CaY2Mg3", "space_group": "P4/mmm", "property": "optical response and colour of a metal", "method": {"name": "r²SCAN", "program": "dft", "known_error": "In our tests on 21 metals, its reflectance near 633 nm missed the measured one by 4 percentage points in the median, but by 19 to 28 in copper, TiN and AuAl₂, and in an earlier test by 38 in VN."}, "notes": ["The spectrum is that of independent particles, without local fields or spin–orbit coupling. The free electrons' damping isn't calculated, but taken as 0.1 eV. The transitions between bands are smeared by 0.1 eV, and their lifetimes, which would smooth peaks and dips, are left out.", "A reflectance is a flat surface's at normal incidence, and the colour is that of its mirror reflection in daylight. They and ε are means over polarisations. The film is free-standing and has that mean ε, and the sunlight is AM1.5G. The sphere is far smaller than the wavelength, and a value for a range is a mean over photon energy. The dip is the lowest clear local minimum from 390 to 750 nm, and its place is only rough.", "The lowest plasmon is taken as the first energy at which ε₁ rises through zero with an ε₂ under 2, or under 5 if that zero is sharp. The strongest peak of energy loss can lie far higher. Over 8 eV ε₁ often grazes zero, so the plasmon can be many eV wide, and another zero could have counted. Its energy hasn't been tested against measurement."], "values": {"unscreened_plasma_energy_of_free_electrons_eV": 3.49, "least_unscreened_plasma_energy_over_polarisations_eV": 3.17, "polarisation_of_plasmon_and_onset": "across c", "lowest_plasmon_eV": 10.89, "interband_onset_eV": null, "reflectance_percent": {"450 nm": 54, "550 nm": 53, "633 nm": 54, "650 nm": 54}, "permittivity_at_633_nm": {"ε1": -3.7, "ε2": 14}, "dip_in_reflectance": {"wavelength_nm": 490, "reflectance_percent": 51}, "interband_ε2": {"0.5 eV": 66, "0.75 eV": 38, "1 eV": 17, "1.25 eV": 16, "1.5 eV": 17, "2 eV": 14, "3 eV": 8.6, "5 eV": 4.8}, "plasmonic_quality_−ε1/ε2_at_633_nm": 0.27, "colour_CIELAB": {"L*": 78, "a*": 1, "b*": 0, "C*": 1}, "sunlight_absorbed_by_an_opaque_piece_percent": 41, "daylight_through_a_10_nm_film_percent": 33, "width_of_hyperbolic_range_eV": 0.0, "absorption_of_a_small_sphere_in_water_um2_per_um3": {"400 to 700 nm": 24, "700 to 1350 nm": 8.1}, "mean_interband_ε2_from_800_to_2500_nm": 27}, "structure": {"cell": {"a": 3.852, "c": 11.681}, "sites": [["Ca", "1a", 0, 0, 0], ["Y", "2g", 0, 0, 0.3414], ["Mg", "1d", 0.5, 0.5, 0.5], ["Mg", "2h", 0.5, 0.5, 0.1788]], "relaxed_in": "r²SCAN", "starting_structure": "a calculated one from the Alexandria database"}, "ground_state": {"method": "r²SCAN", "program": "dft", "energy_above_hull_meV_per_atom": 7, "magnetic_order": "none"}, "notes_on_the_results": {"notes": ["The free electrons' plasma energy is 3.49 eV (3.6 across c and 3.2 along c). The plasmon is given for light polarised across c, where the crystal conducts best. With the transitions between bands, the lowest plasmon lies at 10.89 eV, where that polarisation's ε₁ rises through zero and ε₂, with the free electrons' part, is 0.17.", "Up to 8 eV, the mean ε₂ of the transitions between bands has a local peak of 5.2 at 5.8 eV. For light polarised across c, the ε₂ of the transitions between bands is already over 1 at 0.3 eV, the lowest energy that is looked at, so no onset is given. A clear window, in which it stays under 1 just above the plasmon, is looked for only where the plasmon lies under 5 eV.", "At 633 nm, depending on the polarisation, it reflects 55% across c and 51% along c, a contrast of 4 points.", "Between 0.5 and 5 eV, a small sphere of it in water absorbs with its most prominent peak at 4.06 eV, where its cross-section for each volume is 143 μm² per μm³ and ε is −2.9 + 2.9i. The sphere's plasmon needs ε₁ near −3.5 and a small ε₂.", "From 4.85 eV to 4.98 eV, ε₁ is negative for one polarisation and positive for another. But to count as hyperbolic it has to be larger in size than ε₂ in both, and no such range is 0.05 eV wide. Within that stretch it comes nearest at 4.92 eV, where ε is −0.36 + 4.6i across c and 0.11 + 4.0i along c."]}, "run_times": {"this_property": ["r²SCAN single point with independent-particle optics (6 atoms, 384 k-points, 192-point k-mesh for the optics, 97 bands, k·p interpolation between the k-points): 44 s on 4 vCPUs (AMD EPYC)."]}}